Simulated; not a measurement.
{"formula": "CoPaON", "space_group": "P4/mmm", "property": "Bader charges", "method": {"name": "r²SCAN, with Bader's analysis of the density", "program": "our DFT code", "known_error": "In our tests on over 100 crystals, our DFT code's and VASP's mean charges of an element differed by 0.01 e in the median, and by about 0.3 e at most, in perchlorates, where our DFT code's match a calculation with all the electrons."}, "notes": ["A Bader charge is not an oxidation state: in a salt it's usually smaller, and in an alloy it also counts how the atoms share the space.", "Our own script averages the atoms' charges, and gives any maximum of the density on a bond between two like atoms of a non-metal or metalloid to those atoms.", "Electrons between the atoms, as in an electride, count as an atom's unless the density has a maximum there.", "The values leave out spin–orbit coupling.", "The remaining notes are on the crystal's structure and ground state.", "Few compounds of Pa have been made, so a missing competing phase is likelier than usual.", "DFT can miss strong correlation in the 5f bands of protactinium, so the real states at the Fermi level may be quite different.", "r²SCAN can give a metal moments that are too large, or that the real one lacks, and can choose the wrong order."], "values": {"mean_charges_e": {"Co": 0.77, "Pa": 2.26, "O": -1.31, "N": -1.72}, "mean_basin_volumes_Å3": {"Co": 11.7, "Pa": 16.6, "O": 11.1, "N": 11.6}}, "structure": {"cell": {"a": 3.401, "c": 4.416}, "sites": [["Co", "1a", 0, 0, 0], ["Pa", "1d", 0.5, 0.5, 0.5], ["O", "1c", 0.5, 0.5, 0], ["N", "1b", 0, 0, 0.5]], "relaxed_in": "r²SCAN", "starting_structure": "a calculated one from the Open Quantum Materials Database"}, "ground_state": {"method": "r²SCAN", "program": "our DFT code", "energy_above_hull_meV_per_atom": 692, "magnetic_order": "antiferromagnetic"}, "run_times": {"this_property": ["Our DFT code, r²SCAN single point with Bader charges (8 atoms, 2,048 k-points, spin-polarised): 63 s on 16 vCPUs (Intel Xeon)."]}}